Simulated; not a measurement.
{"film": "amorphous Ga–Zn oxide (Ga:Zn = 2:1)", "defect": "one added H", "method": "Plane-wave PAW DFT in VASP 6.6.1, with the potentials In_d, Ga_d_GW, Zn, O and H, at 450 eV, in a periodic amorphous cell of about 72 metal atoms, made self-consistent at the one k-point (¼, ¼, ¼). Each run begins with a rough one in PBEsol, which in a charged cell gives a BRMIX warning, as it starts from neutral atoms. Every run is a single point at a structure that r²SCAN relaxed in our DFT code, in a cell that a learned potential had quenched. A defect's structure is a minimum from a search about one site. It needn't be the lowest there, nor its charge the stable one. The cell has one defect for about 100 O, and a uniform background cancels any charge. Its O are matched to the perfect film's by the least movement, which also names any vacant site, and a distance from the defect is from the nearest of that site and its H. r²SCAN and LAK are meta-GGAs, and HSE06 is a screened hybrid. A quadrupole coupling, as NMR sees it, is C_Q = eQV_zz/h, where V_zz is the largest principal value in size of the electric field gradient at the nucleus, with the atoms at rest and no spin. η is that tensor's asymmetry, from 0 to 1, and near 1 the sign of C_Q means little. Q is 2.85783 for ²H, −25.58 for ¹⁷O, 772 for ¹¹⁵In, 107 for ⁷¹Ga and 122 for ⁶⁷Zn, in mb (Pyykkö, Mol. Phys. 116, 1328, 2018), the last good to 8%. The cores are frozen, so their polarisation is left out. The atoms described are any H, any hydroxyl's O, the nearest metal to any H on metal and, where electrons are trapped, the nearby metal or pair of metals whose spheres gain most s electrons in r²SCAN. Beside an H, those must also match the metals that hold the electrons in our DFT code. If that leaves no O or no metal, the most changed one is added, which is that within 4 Å whose 1s level the defect moves most, up or down. In, Ga and Zn count as bonded to O within 2.65, 2.35 and 2.5 Å, and to H within 2.45, 2.2 and 2.25, and H to O within 1.3.", "film's_making": "The film is modelled by 8 cubic, periodic and stoichiometric cells of 168 atoms, with no surface and no hydrogen of their own. A learned potential cooled each from a melt, at 10 K/ps from 1,900 to 700 K, at no pressure. r²SCAN relaxed the cells to zero pressure, though a cube keeps a shear stress of about 1 GPa, and aged them: it put a vacancy (neutral, and +2) or a proton at each O, or a hydride beside each metal atom, relaxed, undid that and relaxed again, and kept any form that was over 0.04 eV lower with no O–O or metal–metal bond. A wider search can still find lower ones. A sputtered or ALD film isn't made so, and its structure may differ.", "known_errors": "Against PySCF's r²SCAN with all electrons in 11 small molecules, the gradients at In, Ga and Zn were on average 10 to 12% too small with the usual potentials, and 2 to 4% with semicore ones, which free the next s and p shells. With either they were about 4% too small at O, and 3% too large at H. In four cells of amorphous InGaZnO₄, semicore potentials raised In's by 10%, Ga's by 9% and Zn's by 4%. No value here is corrected for that. In five defects' cells with the usual potentials, a cutoff of 600 eV or four k-points moved an element's in r²SCAN by under 1% on average. No larger cell was tried, and no second code has repeated a film.", "lab_check": "Against seven measured couplings of Zn, Ga and O in crystalline oxides and hydroxides, r²SCAN's median miss was 20%, which misses our bar of 15%, LAK's 20% and HSE06's 18%. r²SCAN's were 20 to 26% too small at three Ga, 43% at the one Zn, and up to 17% too large at three O. With semicore potentials, which we tried afterwards, its median miss was 18%. We found none at In or H, or in a film.", "series": "Quadrupole couplings: added H atoms in amorphous Ga–Zn oxide (Ga:Zn = 2:1)", "cell": {"name": "cell 5, site 118", "atoms_with_no_defect": "Ga48 Zn24 O96", "side_Å": 12.79, "film's_density_g/cm³": 5.08}, "charge": "+1", "hydrogen_is": "a hydroxyl", "atoms_within_4_Å_of_the_defect_or_described_below,_by_their_numbers_in_this_cell,_xyz_in_Å": "H 168: 0.00 0.00 0.00; O 75: -0.14 0.93 0.28; O 96: -0.21 -1.59 -0.63; Ga 6: 0.93 2.01 -0.88; Ga 9: -2.01 -1.28 -0.61; Zn 61: 0.33 1.22 2.13; Ga 33: 1.43 -2.19 0.11; O 106: 2.50 1.15 -0.29; O 99: 1.93 -1.24 1.55; O 81: -0.58 -0.41 2.78; O 116: -2.61 0.41 -1.21; O 134: 1.15 1.17 -2.53; O 112: -0.66 3.05 -1.01; O 118: 2.17 -1.93 -1.55; O 86: -2.73 -1.74 1.04; Ga 29: 0.54 -2.37 -2.44; Ga 12: -2.38 -0.61 2.44; Zn 60: -1.87 1.82 -2.29; Ga 32: 0.81 -1.60 3.00; Zn 54: 2.92 0.08 -2.01; Ga 3: 3.31 0.40 1.23; O 145: -0.92 -1.36 -3.23; O 149: 2.18 1.32 2.61; Ga 11: -1.66 3.26 0.56; O 90: -0.86 2.87 2.21", "about_this_form": ["The film doesn't go back once this defect is undone, so its changes include a lasting rearrangement."], "nuclei": [{"nucleus": "²H of atom 168", "is": "a hydroxyl's H", "neighbours_(and_how_many_O_each_metal_has)": "nearest O at 0.984 and 1.72 Å; its O has Ga at 1.91 Å (5 O), Zn at 1.93 Å (4 O)", "C_Q_MHz": {"r²SCAN": 0.229, "LAK": 0.228, "HSE06": 0.23}, "η": {"r²SCAN": 0.04, "LAK": 0.04, "HSE06": 0.04}}, {"nucleus": "¹⁷O of atom 75", "is": "a hydroxyl's O", "neighbours_(and_how_many_O_each_metal_has)": "Ga at 1.91 Å (5 O), Zn at 1.93 Å (4 O); H at 0.984 Å", "from_the_defect_Å": 0.98, "in_the_perfect_film": "Zn at 1.86 Å (4 O), Ga at 1.89 Å (5 O), Ga at 1.92 Å (5 O)", "moved_from_there_Å": 0.32, "in_the_perfect_film_in_r²SCAN": {"C_Q_MHz": 2.62, "η": 0.62}, "C_Q_MHz": {"r²SCAN": -5.59, "LAK": -5.78, "HSE06": -5.65}, "η": {"r²SCAN": 0.74, "LAK": 0.67, "HSE06": 0.76}}, {"nucleus": "⁷¹Ga of atom 3", "is": "the most changed metal within 4 Å", "neighbours": "O at 1.86, 1.88, 1.92, 2.01, 2.12 and 2.17 Å; nearest metal Ga at 2.93 Å", "from_the_defect_Å": 3.55, "in_the_perfect_film": "O at 1.85, 1.89, 1.90, 1.96 and 1.98 Å; nearest metal Zn at 2.90 Å", "moved_from_there_Å": 0.28, "in_the_perfect_film_in_r²SCAN": {"C_Q_MHz": 28.4, "η": 0.37}, "C_Q_MHz": {"r²SCAN": 28.8, "LAK": 29.3, "HSE06": 29.5}, "η": {"r²SCAN": 0.62, "LAK": 0.62, "HSE06": 0.62}}], "other_atoms_within_4_Å": {"columns": "the atom (and its neighbours), its distance from the defect in Å, C_Q in MHz in the perfect film in r²SCAN, the same here in r²SCAN, LAK and HSE06, and η here in r²SCAN", "rows": ["O 96 (Ga3) 1.72 5.83 -4.99 -4.70 -5.21 0.80", "Ga 6 (5 O) 2.38 -11.5 11.7 11.8 11.9 0.85", "Ga 9 (4 O) 2.46 -19.0 8.1 8.2 8.6 0.82", "Zn 61 (4 O) 2.47 35.5 -16.9 -17.2 -17.5 0.53", "Ga 33 (4 O) 2.62 -16.9 -19.4 -19.3 -20.2 0.89", "O 106 (Ga3Zn) 2.76 -1.73 -1.96 -1.83 -2.08 0.27", "O 99 (Ga3, was Ga2Zn) 2.77 4.01 5.82 5.47 6.01 0.09", "O 81 (Ga2Zn) 2.87 3.80 5.75 5.43 5.90 0.62", "O 116 (Ga2Zn) 2.90 5.97 6.38 6.04 6.54 0.50", "O 134 (Ga2Zn) 3.02 4.46 4.44 4.18 4.62 0.44", "O 112 (Ga3Zn) 3.28 1.92 2.22 2.08 2.34 0.93", "O 118 (Ga2Zn2) 3.30 2.68 3.14 3.00 3.30 0.21", "O 86 (Ga2Zn) 3.40 5.79 4.90 4.61 5.02 0.43", "Ga 29 (5 O) 3.45 9.0 9.6 9.6 10.0 0.29", "Ga 12 (4 O) 3.46 6.1 19.7 19.5 20.1 0.67", "Zn 60 (4 O) 3.47 23.8 -25.6 -25.9 -26.6 0.92", "Ga 32 (4 O) 3.50 -14.2 -6.8 -6.8 -7.1 0.44", "Zn 54 (5 O, was 6 O) 3.55 -22.7 -20.7 -21.2 -21.4 0.72", "O 145 (Ga3) 3.63 5.88 5.68 5.38 5.86 0.12", "O 149 (Ga2Zn2) 3.65 1.95 2.66 2.46 2.73 0.22", "Ga 11 (4 O, was 5 O) 3.70 18.8 19.5 19.6 20.0 0.32", "O 90 (Ga2Zn) 3.72 3.94 -5.21 -4.95 -5.41 0.87"]}, "run_times": ["r²SCAN ground state, with core levels and field gradients, in VASP, 2 runs (168 to 169 atoms): 431 to 681 s each on 16 vCPUs (AMD EPYC).", "LAK ground state, with core levels and field gradients, in VASP (169 atoms): 793 s on 16 vCPUs (AMD EPYC).", "HSE06 ground state, with core levels and field gradients, in VASP (169 atoms): 4,148 s on 16 vCPUs (AMD EPYC)."]}